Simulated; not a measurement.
{"property": "capture of carriers at a defect's level", "host": "wurtzite AlN", "formula": "AlN", "space_group": "P6_3mc", "defect": "C on a site of N next to Mg on a site of Al", "symbol": "C_N–Mg_Al", "level": "(+3/+2)", "series": ["Capture at the levels of C_N–Mg_Al in wurtzite AlN", "Capture at the (+3/+2) level of C_N in wurtzite AlN, alone and with a neighbouring defect", "Capture at the (+3/+2) level of Mg_Al in wurtzite AlN, alone and with a neighbouring defect"], "method": "Every value is calculated by DFT, and not measured, in our plane-wave PAW DFT code. Each is under its method's name: the screened hybrid HSE06; DD-r²SCAN, which is r²SCAN with a share of 1/ε∞ = 0.236 of unscreened exact exchange; the middle-range hybrid HISS; or plain r²SCAN, whose gap is too narrow. The cell has 160 sites, on r²SCAN's lattice, with one mean-value k-point and smooth cutoffs centred on 480 eV (HSE06 and HISS) and 510 eV (DD-r²SCAN and r²SCAN). Each charge's start came from a search of many sites, shapes and spins in r²SCAN and HSE06, on an earlier build. HSE06 relaxed those starts. To find two states that a downhill path joins, one charge's structure is then given the other charge and relaxed. Each method relaxed both states at those spins, and followed each along the line through the minima, with closed shells kept unpolarised. Lower electronic states were searched for at both minima's structures, and not at the other points. The points take a looser SCF tolerance than the default, which moved a test's energy by under 0.2 meV. Where the carrier leaves its orbital on the defect, the difference of the two curves is extended as a straight line. Levels have Kumagai and Oba's correction (Phys. Rev. B 89, 195205), and count from that method's own band edges. The ions beyond the cell are added, as a second vibration that a point charge displaces, to the relaxation energies, Huang–Rhys factors, light, barriers and cross-sections. Cross-sections follow Alkauskas, Yan and Van de Walle (Phys. Rev. B 90, 075202), on each method's anharmonic curves. All take HSE06's electron–phonon coupling with the bands within 26 meV of the edge, uncorrected for the cell's charge, and a point charge's Sommerfeld factor at HSE06's harmonic mean mass. That analysis is by our own code. There is no spin–orbit coupling, dispersion term, vibrational entropy or narrowing of the gap by vibrations.", "lab_check": {"result": "This kind missed most of the marks that were set before it was compared with measurements. Only its levels passed. The figures are HSE06's, mostly for Si, Ge and GaN, and no gate oxide or silicon nitride was checked.", "levels": "Passed in HSE06 and DD-r²SCAN, and missed in the other two. 55 of 57 were found, and missed by 0.13 eV on average (10% of the gap), and by up to 0.67. DD-r²SCAN's missed by 0.13, HISS's by 0.18 and r²SCAN's by 0.28. Differences within a host missed by 0.14 eV, which is 90% of their mean size, though those over 0.2 eV had the right sign in 93% of pairs. The only three in oxides (Ga₂O₃ and ZnO) were all about 0.4 eV too shallow (34 to 71% of their depth). HSE06's gaps of GaN and AlN are 8% too narrow, and the other hybrids' 5 to 16% too wide. Oxides' gaps may be further off.", "relaxation_energies": "Missed. 20 were too large by 0.17 eV on average (53% of the measured mean), as an offset and not a factor, and the other hybrids' were larger still. In GaN about 0.07 eV of that comes from how the measured ones are defined. Changes within a host were good to 28%, and those over 0.1 eV had the right sign in 96% of pairs. Ten phonon energies were 37% too low, largely as they leave out the ions beyond the cell.", "light": "Missed. All 16 energies were too low, by 0.45 eV on average (17%; DD-r²SCAN's missed by 12% and HISS's by 11%) and by up to 1.3 in ZnO, though changes over 0.2 eV within a host all had the right sign. Ten widths in GaN were within 11% on average, but their order was unreliable.", "cross_sections": "Missed badly. 30 of 44 got a value. The 16 that release under three times their relaxation energy were off by a median factor of 10, and by up to 10⁵. The other 14 were off by a median factor of about 6,000, and by up to 10¹⁰ or more, nearly all too low, as were all 7 at attractive centres.", "barriers": "Missed. The cross-sections' own had a value for only 11, which missed by 0.02 eV on average, or as much as their size. Of the 16 classical barriers on the curves, 8 were under 0.1 eV, and the rest were 0.12 to 2.3 eV. So a high barrier or a small cross-section here doesn't show that the real capture is slow."}, "known_error": "A random sample, of 69 levels of 25 defects, was repeated in HSE06 in a cell about twice as large, at one k-point. In gaps over 2 eV the levels moved by 0.3% of the gap on average, the relaxation energies by 1.5% of their mean and the barriers by 5% of theirs. In narrower gaps those were 1.3%, 7% and 27%, the last mostly in a few cases. Cross-sections typically moved under twofold, but at worst by over 10⁵ (in Ge). By the later, fuller set of those repeats, about one in nine distances between the minima, and one in seven Huang–Rhys factors, moved by 10% or more. Searching 26 crossings in all coordinates changed their barriers by about 20% of their mean, and lowered 5 by over 0.1 eV. In a small cell, VASP's HSE06 repeated 172 sums of the two relaxation energies to 0.3% of their mean in the wider gaps, and to 0.5% in the narrower. In one more it ended in another electronic state, and was 55% higher. A barrier that rests on an extended curve is rough. Searching 61 defects again, with three times the random moves, found a lower state at 7 of their 183 stable charges (4%).", "definitions": "Q is the mass-weighted distance along the straight line from the higher charge's minimum (x = 0) to the lower's (x = 1). A charge's relaxation energy is its energy at the other's structure above its own minimum. Its phonon energy is from the cell's curvature along Q about that minimum, and its Huang–Rhys factor counts the phonons in its relaxation. A barrier on the curves is the least classical energy at which the two states meet, with the carrier at its band's edge. Tunnelling or a crossing off the line can make a real activation energy far lower, and a repulsive centre's field adds to it. Marcus's is (released − λ)²/4λ, for the mean relaxation energy λ, where the two are within twofold. A capture is inverted if it releases more than the final charge's relaxation energy. Light's energies are vertical ones, between the level and that band's edge. They're given where they lie in the gap and both charges keep the carrier on the defect, and don't show that it glows. A width is at half height, for a Gaussian. It takes one vibration along the line for all those in the cell, and so is narrower than they would give wherever soft and stiff ones both take part. A cross-section is for direct capture by many phonons alone, into one final structure, and is the coefficient over √(3kT/m), with the density-of-states mass. It leaves out capture through excited or hydrogen-like states, other vibrations, Auger capture and light, so a real one can be far larger. The carrier is taken to be in its band, though many oxides trap holes by themselves. A host's atom between the sites, with an empty site beside it, has sometimes just swung aside by about 1 Å, with its bonds whole. A small v is a vacancy.", "notes_with_values_in_HSE06_unless_they_name_another_method": ["Some of these results are doubtful; see the notes after them."], "band_gap_eV": {"HSE06": 5.59, "DD-r²SCAN": 6.65, "HISS": 6.62, "r²SCAN": 4.91}, "level_above_valence_band_eV": {"HSE06": 0.68, "DD-r²SCAN": 1.28, "HISS": 1.23, "r²SCAN": 0.19}, "distance_between_the_minima_u½Å": {"HSE06": 2.87, "DD-r²SCAN": 2.96, "HISS": 2.93, "r²SCAN": 2.77}, "longest_move_of_an_atom_Å": {"HSE06": 0.44, "DD-r²SCAN": 0.46, "HISS": 0.45, "r²SCAN": 0.43}, "part_of_each_relaxation_energy_from_ions_beyond_the_cell_eV": 0.2, "states": [{"charge": 3, "net_spin_μB": 1, "structure_in_HSE06": "One C lies 0.34 Å from a 4-fold site of N, with 1 N at 1.17 Å, 1 Al at 1.95 Å and 1 Mg at 2.47 Å. One Mg lies 0.41 Å from a 4-fold site of Al, with 3 N at 1.95 to 2.12 Å and 1 C at 2.47 Å. A 4-fold site of N is empty, 3.40 Å from the C and 1.71 Å from the Mg. Those two atoms are 2.47 Å apart. Of the host's other atoms, these have drawn apart: N–Al from 1.89 to 3.12 Å.", "relaxation_energy_eV": {"HSE06": 1.05, "DD-r²SCAN": 1.11, "HISS": 1.18, "r²SCAN": 0.96}, "phonon_energy_meV": {"HSE06": 28, "DD-r²SCAN": 28, "HISS": 29, "r²SCAN": 27}, "Huang_Rhys_factor": {"HSE06": 32.0, "DD-r²SCAN": 35.0, "HISS": 35.0, "r²SCAN": 30.0}}, {"charge": 2, "net_spin_μB": 0, "structure_in_HSE06": "One C lies 0.40 Å from a 4-fold site of N, with 1 N at 1.16 Å, 1 Al at 1.93 Å and 1 Mg at 2.46 Å. One Mg lies 0.40 Å from a 4-fold site of Al, with 3 N at 1.97 to 2.16 Å and 1 C at 2.46 Å. A 4-fold site of N is empty, 3.44 Å from the C and 1.66 Å from the Mg. Those two atoms are 2.46 Å apart. Of the host's other atoms, these have drawn apart: N–Al from 1.89 to 3.10 Å.", "relaxation_energy_eV": {"HSE06": 1.16, "DD-r²SCAN": 1.2, "HISS": 1.25, "r²SCAN": 1.07}, "phonon_energy_meV": {"HSE06": 37, "DD-r²SCAN": 37, "HISS": 38, "r²SCAN": 36}, "Huang_Rhys_factor": {"HSE06": 28.0, "DD-r²SCAN": 29.0, "HISS": 30.0, "r²SCAN": 26.0}}], "electron_capture": {"reaction": "C_N–Mg_Al(+3) + e⁻ → C_N–Mg_Al(+2)", "centre": "attractive", "energy_released_eV": {"HSE06": 4.91, "DD-r²SCAN": 5.37, "HISS": 5.39, "r²SCAN": 4.71}, "barrier_on_the_curves_eV": {"HSE06": "over 2.5", "DD-r²SCAN": "over 2.5", "HISS": "over 2.5", "r²SCAN": "over 2.5"}, "Marcus's_barrier_eV": {"HSE06": "over 2.5", "DD-r²SCAN": "over 2.5", "HISS": "over 2.5", "r²SCAN": "over 2.5"}, "emitted_light_eV": {"HSE06": 3.75, "DD-r²SCAN": 4.17, "HISS": 4.14, "r²SCAN": 3.64}, "its_width_at_0_K_eV": {"HSE06": 0.51, "DD-r²SCAN": 0.51, "HISS": 0.52, "r²SCAN": 0.49}, "absorbed_light_that_frees_the_carrier_eV": {"DD-r²SCAN": 6.48, "HISS": 6.57}, "doubts_on_the_cross_section": "In HSE06 the capture releases over three times its relaxation energy, where one vibration gives far too little, and other routes usually take over. An attractive centre often captures much faster through its hydrogen-like states.", "direct_multiphonon_cross_section_at_300_K_cm²": {"HSE06": "under 1e-24", "DD-r²SCAN": "under 1e-24", "HISS": "under 1e-24", "r²SCAN": "under 1e-24"}, "in_HSE06": {"coupling_eV_per_u½Å": 0.074, "coupling_taken_at": "C_N–Mg_Al(+2)", "Sommerfeld_factor_at_300_K": 33.0}}, "hole_capture": {"reaction": "C_N–Mg_Al(+2) + h⁺ → C_N–Mg_Al(+3)", "centre": "repulsive", "energy_released_eV": {"HSE06": 0.68, "DD-r²SCAN": 1.28, "HISS": 1.23, "r²SCAN": 0.19}, "barrier_on_the_curves_eV": {"HSE06": 0.04, "DD-r²SCAN": 0.01, "HISS": 0.0}, "Marcus's_barrier_eV": {"HSE06": 0.04, "DD-r²SCAN": 0.0, "HISS": 0.0, "r²SCAN": 0.17}, "emitted_light_eV": {"DD-r²SCAN": 0.17}, "absorbed_light_that_frees_the_carrier_eV": {"HSE06": 1.84, "DD-r²SCAN": 2.48, "HISS": 2.48, "r²SCAN": 1.26}, "doubts_on_the_cross_section": "A point charge overstates the repulsion of so heavy or weakly screened a carrier.", "direct_multiphonon_cross_section_at_300_K_cm²": {"HSE06": 6.2e-23, "DD-r²SCAN": 2e-22, "HISS": 2.2e-22, "r²SCAN": "under 1e-24"}, "its_range_among_the_hybrids_in_decades": 0.6, "in_HSE06": {"coupling_eV_per_u½Å": 0.0015, "coupling_taken_at": "C_N–Mg_Al(+3)", "Sommerfeld_factor_at_300_K": 4.3e-06, "coefficient_at_300_K_cm³_per_s": 5.7e-16, "cross_section_cm²": {"150 K": 1.3e-24, "450 K": 3.8e-22}, "its_activation_energy_near_300_K_eV": 0.13}}, "agreement_between_methods": {"the_level_lies": {"in the gap's lower half": "HSE06, DD-r²SCAN, HISS and r²SCAN"}, "the_lower_barrier_on_the_curves_is": {"the hole's": "HSE06, DD-r²SCAN, HISS and r²SCAN"}, "the_electron's_capture_is": {"inverted": "HSE06, DD-r²SCAN, HISS and r²SCAN"}, "the_hole's_capture_is": {"not inverted": "HSE06 and r²SCAN", "inverted": "DD-r²SCAN and HISS"}, "range_of_λ_among_the_hybrids_as_percent_of_its_mean": 10}, "atoms_in_HSE06": {"orbital_that_takes_the_carrier": "By Löwdin's projections at x = 0.5 and one k-point, which can make like atoms differ, it has 20% on Al2 (mostly p), 19% on Al3 (mostly p), 12% on Al5 (mostly p) and 8% on Mg1 (mostly s), and 4% on the half of the atoms that is furthest from the defect.", "columns": "atom | place at x = 0, in Å from the defect's middle | move to x = 1, in Å | moments at x = 0 and 1, in μB | Bader charges likewise", "nearest_atoms": ["C1 | -1.13 -1.51 -0.20 | 0.01 -0.05 0.03 | 0.02 0.00 | 0.64 0.64", "Mg1 | 0.72 -0.02 0.44 | -0.04 0.04 -0.04 | 0.17 0.00 | 1.63 1.63", "N1 | -1.09 -0.41 -0.59 | -0.08 -0.07 -0.02 | 0.02 0.00 | -1.75 -1.77", "N2 | 2.07 -1.22 -0.30 | -0.01 0.00 0.01 | 0.01 0.00 | -2.45 -2.45", "Al1 | -1.14 -3.34 0.48 | 0.01 -0.03 0.02 | 0.00 0.00 | 2.48 2.48", "N3 | 0.40 -0.25 2.37 | 0.00 -0.01 -0.02 | 0.02 0.00 | -2.45 -2.46", "Al2 | 2.15 2.56 0.42 | -0.12 -0.06 -0.07 | 0.18 0.00 | 1.96 1.61", "Al3 | -1.34 2.56 0.43 | 0.15 -0.07 -0.07 | 0.17 0.00 | 2.25 2.07", "Al4 | -2.96 -0.07 0.45 | 0.00 0.00 -0.01 | 0.01 0.00 | 2.48 2.47", "Al5 | 0.42 1.54 -2.69 | 0.00 0.02 0.44 | 0.07 0.00 | 2.43 2.19", "Al6 | -1.15 -1.14 -2.77 | 0.00 0.02 0.03 | 0.00 0.00 | 2.49 2.49", "N4 | 0.47 -0.28 -2.84 | -0.01 0.04 0.05 | 0.01 0.00 | -2.48 -2.47", "N5 | -2.76 1.61 -0.25 | 0.02 0.01 0.00 | 0.01 0.00 | -2.46 -2.46", "N6 | 0.42 1.55 -5.14 | 0.00 0.00 -0.09 | 0.00 0.00 | -2.50 -2.48", "Al7 | 0.41 1.54 -7.10 | 0.00 0.00 -0.03 | 0.00 0.00 | 2.48 2.49"]}, "curves_in_HSE06": {"columns": "x | Q in u½Å | the cell's energy in eV above its own minimum, of C_N–Mg_Al(+3) | of C_N–Mg_Al(+2). Brackets mark a point that the curve leaves out, as one charge's electrons are changing their state there or before it, and a dash one that wasn't obtained.", "points": ["-1.47 | -4.22 | 2.715 | 5.348", "-1.20 | -3.44 | 1.499 | 3.917", "-0.87 | -2.49 | 0.663 | 2.772", "-0.43 | -1.23 | 0.142 | 1.733", "0.00 | 0.00 | 0.000 | 0.959", "0.25 | 0.72 | 0.047 | 0.585", "0.50 | 1.43 | 0.194 | 0.282", "0.75 | 2.15 | 0.455 | 0.076", "1.00 | 2.87 | 0.847 | 0.000", "1.34 | 3.86 | 1.623 | 0.174", "1.63 | 4.68 | (2.288) | 0.626", "1.92 | 5.50 | – | 1.424", "2.21 | 6.33 | – | 2.627"]}, "host_crystal": {"primitive_cell_Å": ["3.1071 0.0000 0.0000", "-1.5536 2.6908 0.0000", "0.0000 0.0000 4.9789"], "supercell_matrix": [[-4, 0, 0], [1, -2, 2], [2, 5, 0]], "nearest_image_Å": 12.4, "means_over_directions_in_r²SCAN": {"optical_permittivity": 4.24, "static_permittivity": 8.23, "mean_longitudinal_optical_phonon_meV": 113}, "masses_of_one_band_and_valley_in_HSE06": {"electron": {"density_of_states": 0.3, "harmonic_mean": 0.3}, "hole": {"density_of_states": 1.6, "harmonic_mean": 0.64}}}, "notes_on_the_results": {"notes_with_values_in_HSE06_unless_they_name_another_method": ["C_N–Mg_Al(+3) is never the lowest charge (a negative U), by at least 0.25 eV: +4 and 0 are equal at 0.87 eV from the valence band's edge.", "C_N–Mg_Al(+2) is never the lowest charge (a negative U), by at least 0.06 eV: +4 and 0 are equal at 0.87 eV from the valence band's edge.", "In r²SCAN the charge correction of C_N–Mg_Al(+3) is large or fits poorly, so the level is less sure."]}, "run_times": ["HSE06 relaxation and search for lower electronic states in our DFT code, 3 runs (160 atoms): 17 to 24 s each on one H100.", "HSE06 in our DFT code: both charges' relaxations, the points of both curves, and the searches for lower electronic states (160 atoms): 112 s on one H100.", "HSE06 relaxation of the perfect supercell, and band edges in the primitive cell, in our DFT code (160 atoms): 16 s on one H200.", "HSE06 electron–phonon couplings with the band edges in our DFT code (160 atoms): 74 s on one H100.", "DD-r²SCAN in our DFT code: both charges' relaxations, the points of both curves, and the searches for lower electronic states (160 atoms): 137 s on one H100.", "DD-r²SCAN relaxation of the perfect supercell, and band edges in the primitive cell, in our DFT code (160 atoms): 17 s on one H200.", "HISS in our DFT code: both charges' relaxations, the points of both curves, and the searches for lower electronic states (160 atoms): 159 s on one H100.", "HISS relaxation of the perfect supercell, and band edges in the primitive cell, in our DFT code (160 atoms): 34 s on one H200.", "r²SCAN in our DFT code: both charges' relaxations, the points of both curves, and the searches for lower electronic states (160 atoms): 459 s on 32 vCPUs (Intel Xeon 6975P-C).", "r²SCAN relaxation of the perfect supercell, and band edges in the primitive cell, in our DFT code (160 atoms): 12 s on one H200."]}